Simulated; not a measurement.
{"formula": "NiGaSn", "space_group": "F-43m", "property": "relaxed structure and formation energy", "method": {"name": "r²SCAN", "program": "dft", "known_error": "On alloys and other crystals with few anions or none in our tests, it missed measured formation enthalpies by 0.05 eV per atom and volumes by 1.5% on average. Its competing phases and elements may have used one too. Put on one zero, their energies agreed within 0.13 meV per atom in nine of ten, but about one magnetic run in fifty ended in another state."}, "notes": ["A learned potential took the relaxation's first steps, and DFT finished it. No distortion of lower symmetry was looked for, except any that an order of spins or orbitals brings, so the crystal may be unstable against one.", "The values with spin–orbit coupling rest on a further run, with no atom moved. All the others leave it out.", "The hull is built from a list of measured and predicted phases of these elements, in the same method. Most of those were relaxed by a learned potential and then loosely by DFT, which in a few left the potential's cell as it was.", "In our tests the cohesive energies of 22 transition metals missed by 0.4 eV per atom on average, and a compound carries its elements' errors in proportion.", "The states at the Fermi level are averaged over about 0.1 eV.", "The formation energy is relative to ferromagnetic fcc Ni, α-Ga and grey Sn.", "Our list of phases has no other structure of this formula, so none was compared.", "r²SCAN puts grey tin, the reference for Sn, about 0.1 eV per atom too far below white tin, the metal (against the real difference in Mehl et al., arXiv:2010.07168). So a metal's formation energy can be about 0.1 eV too high for each Sn atom, as our fit to measured intermetallics also finds, with a wide scatter. That changes its energy above the hull only where elemental Sn is a competing phase."], "structure": {"cell": {"a": 5.909}, "sites": [["Ni", "4a", 0, 0, 0], ["Ga", "4c", 0.25, 0.25, 0.25], ["Sn", "4d", 0.75, 0.75, 0.75]], "relaxed_in": "r²SCAN", "before_relaxation": {"source": "a calculated one from the Open Quantum Materials Database", "space_group": "F-43m", "cell": {"a": 5.981}, "sites": [["Ni", "4a", 0, 0, 0], ["Ga", "4c", 0.25, 0.25, 0.25], ["Sn", "4d", 0.75, 0.75, 0.75]]}}, "values": {"formation_energy_eV_per_atom": -0.24, "energy_above_hull_meV_per_atom": 44, "cohesive_energy_eV_per_atom": 3.82, "band_gap_eV": 0.0, "states_at_fermi_level_per_eV_per_atom": 0.31, "unenhanced_sommerfeld_coefficient_mJ_per_K2_per_mol_of_atoms": 0.74, "density_g_per_cm3": 7.95, "volume_Å3_per_atom": 17.2, "magnetic_order": "none", "formation_energy_with_spin_orbit_eV_per_atom": -0.238, "band_gap_with_spin_orbit_eV": 0.0, "states_at_fermi_level_with_spin_orbit_per_eV_per_atom": 0.32, "dimensions_of_bonding": 3, "is_polar": false, "nearest_neighbours_Å": {"Ni–Ga": 2.56, "Ni–Sn": 2.56}, "neighbours": {"Ni": "4 Ga at 2.56 Å and 4 Sn at 2.56 Å", "Ga": "4 Ni at 2.56 Å and 6 Sn at 2.95 Å", "Sn": "4 Ni at 2.56 Å and 6 Ga at 2.95 Å"}, "lowest_mixture_of_other_formulas": [{"formula": "Ni2Ga3", "space_group": "P-3m1", "share_of_atoms": 0.556, "formation_energy_eV_per_atom": -0.426, "structure_is_from": "the Materials Project"}, {"formula": "NiSn", "space_group": "P6_3/mmc", "share_of_atoms": 0.222, "formation_energy_eV_per_atom": -0.21}, {"formula": "Sn", "share_of_atoms": 0.222}], "energy_above_that_mixture_meV_per_atom": 44}, "notes_on_the_results": {"notes": ["The relaxed crystal is itself among the listed phases, one from OQMD.", "No lower state came from starting with parallel spins."]}, "run_times": {"relaxation_and_ground_state": ["The learned potential PET-OMat, first guess at the structure, which DFT may not use (3 atoms): 6 s on 4 vCPUs (Intel Xeon).", "r²SCAN single point, 4 runs (3 atoms): from 3 s (6×6×6 k-mesh, spin-polarised) to 12 s (9×9×9 k-mesh, spin-polarised, light settings) on 4 vCPUs, summing to 22 s.", "r²SCAN relaxation, 2 runs (3 atoms): 5 s (9×9×9 k-mesh, 5 steps) and 10 s (16×16×16 k-mesh, 4 steps) on 4 vCPUs.", "r²SCAN single point with band energies (3 atoms, 1,024 k-points, bands at 145 k-points): 5 s on 4 vCPUs (AMD EPYC 9R45).", "r²SCAN single point with density of states (3 atoms, 14×14×14 k-mesh): 12 s on 4 vCPUs (Intel Xeon Platinum 8488C).", "r²SCAN+SOC single point with density of states (3 atoms, 14×14×14 k-mesh): 23 s on 4 vCPUs (Intel Xeon 6975P-C).", "Together these used 5.5 vCPU-minutes."]}}